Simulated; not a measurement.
{"property": "XPS core-level shifts at a defect", "host": "α-Al₂O₃", "formula": "Al2O3", "space_group": "R-3c", "defect": "C on a site of Al next to Y on a site of Al", "symbol": "C_Al–Y_Al(-1)", "charge": -1, "series": ["Core-level shifts of C in α-Al₂O₃", "Core-level shifts of Y in α-Al₂O₃", "Core-level shifts of the host's atoms around a guest on a site of Al next to Y on a site of Al in α-Al₂O₃"], "method": "Every value is calculated by DFT, and not measured, in the plane-wave PAW program VASP 6.6.1. The cell has 190 sites, on a lattice from r²SCAN in our DFT code, with one mean-value k-point, a cutoff of 410 eV and the PAW files Al_GW, C, O and Y_sv. The start is the lowest state of this charge in an earlier search of many sites, shapes and spins, in r²SCAN and HSE06. Its relaxation is in the meta-GGA r²SCAN, as a closed shell. That state's bonds, charges and core levels are used to choose at most three atoms, within 5.5 Å of the defect. On that structure, r²SCAN, the screened hybrid HSE06 and the GGA PBEsol give each one's binding energy as the difference of two total energies (ΔSCF), without and with a whole core hole. Its electron leaves the cell, the valence electrons relax, and the atoms and the other core electrons are held. The hole has no spin, and there is no spin–orbit coupling. Such an energy holds a constant of the PAW file, so only its shift is given, from a reference in the same supercell. Our own code aligns each cell with the perfect one by its far atoms' core levels, and takes out the potential of a charged defect's images, as Kumagai and Oba's point charges (Phys. Rev. B 89, 195205) in the crystal's calculated static permittivity. Bader charges are from critic2, with the smooth valence density summed in the whole density's basins, so they can differ from all-electron ones. The warm-ups start from neutral atoms' density, which in a charged cell draws a harmless warning from VASP's mixer (BRMIX).", "definitions": "A positive shift is to a higher binding energy. It's that between two peaks of one sample, with one Fermi level, in the limit of few defects. A defect that moves the Fermi level also moves all the peaks together, which isn't counted. A charged defect's own potential is counted, with no screening by free carriers or by a nearby defect of the other sign. The initial-state part is from the Kohn–Sham core level in the ground state, and the screening part is the rest, which is negative where the electrons screen the hole better than at the reference. The final state is the one that an SCF with a closed shell reached, and there are no satellites, widths or intensities. Few atoms lie beside a dilute defect, so a shift doesn't show that its peak could be seen. A small v is a vacancy.", "lab_check": "This method missed its lab check, whose mark was a mean miss of 25%. On 36 shifts of a host's atom with one or two known bonds changed, r²SCAN's mean miss was 0.63 eV, or 56% of the measured shifts' mean size (59% in HSE06 and 52% in PBEsol). Of the 34 that were measured at 0.3 eV or more, it gave 33 the right sign and 1 almost no shift, but it gave the smaller shift of Si–H in silicon the wrong sign. All are lines of O, C, Si, Ge or As, so no metal's line was checked, and none was measured at a lone defect in a bulk crystal. They are of the same bond at a surface, at an interface or in a film, where its strain, screening and charge differ. Our shift was too large in 13 of the 14 where our defect was charged (mostly O–H), and too small in 15 of the 22 where it was neutral. On 6 shifts between two forms of a guest, mostly in heavily doped or implanted samples, r²SCAN's mean miss was 2.55 eV (89%), with every sign right. Most of that miss is from two shifts in SiO₂ between forms of opposite charge, which it made about 2.5 times too large.", "known_error": "In our tests in r²SCAN, a cell about twice as large moved 35 shifts at 16 charged defects by a mean 0.02 eV (1.5% of their mean size) and at most 0.08, and 12 shifts at 6 neutral ones by a mean 0.04 eV (6%) and at most 0.15, at a deep defect in silicon. A cutoff of 600 eV with harder PAW files for the light elements moved 20 shifts by a mean 0.01 eV (0.7%). Like atoms' core levels in the perfect cells differ by up to 0.04 eV, and mostly by under 0.01, so a shift of under 0.1 eV means little. Searching 61 defects again, with three times the random moves, found a lower state at 7 of their 183 stable charges (4%).", "lines": [{"line": "C 1s", "atom": "C1", "which": "the defect's own C", "neighbours_in_r²SCAN": "3 O at 1.47 to 1.52 Å and 1 Al at 2.07 Å", "Bader_charge_in_r²SCAN_e": 0.87, "against": "the line of C_Al(+1) in the same crystal", "note": "With the hole in the reference the lowest empty level lies only 0.16 eV in r²SCAN and 0.14 eV in PBEsol above the highest filled one, at this k-point. So some charge may have fallen towards that hole, or another final state may lie close by, and this shift is less sure.", "shift_eV": {"r²SCAN": -4.64, "HSE06": -4.87, "PBEsol": -4.18}, "agreement_between_methods": "The three methods agree on the sign. They span 0.69 eV, or 15% of their mean size.", "parts_in_r²SCAN_eV": {"initial_state": -4.65, "screening": 0.01}, "alignment_and_images_included_in_r²SCAN_eV": -0.63, "reference_sites_in_r²SCAN": [{"neighbours": "3 O at 1.30 Å", "Bader_charge_e": 2.31}]}, {"line": "Y 3d", "atom": "Y2", "which": "the defect's own Y", "neighbours_in_r²SCAN": "7 O at 1.97 to 2.88 Å", "Bader_charge_in_r²SCAN_e": 2.19, "against": "the line of Y_Al(0) in the same crystal", "shift_eV": {"r²SCAN": -0.57, "HSE06": -0.55, "PBEsol": -0.55}, "agreement_between_methods": "The three methods agree on the sign. They span 0.02 eV, or 4% of their mean size.", "parts_in_r²SCAN_eV": {"initial_state": -0.58, "screening": 0.01}, "alignment_and_images_included_in_r²SCAN_eV": -0.37, "reference_sites_in_r²SCAN": [{"neighbours": "6 O at 2.06 to 2.29 Å", "Bader_charge_e": 2.17}]}, {"line": "O 1s", "atom": "O3", "which": "the O whose bonds the defect changes most, or one of several such, which is on or near a site of its own, 1.5 Å from the nearest part of the defect", "neighbours_in_r²SCAN": "1 C at 1.47 Å, 2 Al at 1.91 to 2.10 Å and 1 Y at 2.24 Å", "Bader_charge_in_r²SCAN_e": -1.4, "against": "the line of O in the perfect crystal", "shift_eV": {"r²SCAN": 0.55, "HSE06": 0.6, "PBEsol": 0.57}, "agreement_between_methods": "The three methods agree on the sign. They span 0.05 eV, or 9% of their mean size.", "parts_in_r²SCAN_eV": {"initial_state": 0.87, "screening": -0.32}, "alignment_and_images_included_in_r²SCAN_eV": -0.34, "reference_sites_in_r²SCAN": [{"neighbours": "4 Al at 1.86 to 1.97 Å", "Bader_charge_e": -1.67}]}], "structure_in_r²SCAN": {"shape": "One C lies between the sites, with 3 O at 1.47 to 1.52 Å and 1 Al at 2.07 Å. One Y lies 0.35 Å from a 6-fold site of Al, with 7 O at 1.97 to 2.88 Å. A 6-fold site of Al is empty, 1.52 Å from the C and 2.52 Å from the Y. Those two atoms are 3.29 Å apart.", "largest_force_eV_per_Å": 0.02, "triplet_above_the_closed_shell_at_this_structure_and_k_point_eV": 5.31, "nearest_and_most_shifted_atoms": {"columns": "atom, x, y and z (Å from the defect's middle), Bader charge (e), and initial-state shift (eV; Al 2p, C 1s, O 1s and Y 3d) from its own site in the perfect crystal, or for one of the defect's own atoms from its reference", "rows": ["C1 0.003 -0.840 1.229 +0.87 -4.65", "Y2 -0.013 1.639 -0.940 +2.19 -0.58", "O3 -0.660 0.396 0.803 -1.40 +0.87", "O4 -0.763 -2.005 0.696 -1.41 +0.99", "O5 1.425 -0.876 0.701 -1.40 +0.88", "O6 1.022 0.198 -1.800 -1.54 -1.99", "O7 -1.486 -0.707 -1.712 -1.64 -1.19", "Al8 0.017 -0.821 3.302 +2.50 -0.32", "O9 -1.920 2.085 -1.670 -1.61 -0.66", "O10 0.764 -2.222 -1.756 -1.64 -1.75", "O11 1.023 3.439 -1.649 -1.62 -0.63", "O12 1.529 1.992 0.672 -1.63 -0.50", "O13 -0.790 3.190 0.661 -1.64 -0.46", "O14 0.849 -2.438 2.828 -1.67 -0.50", "O15 -1.810 -0.714 2.837 -1.67 -0.47", "O16 0.992 0.717 2.836 -1.67 -0.47", "Al17 0.054 -0.891 -2.837 +2.51 -1.15", "Al18 2.512 0.536 -2.559 +2.50 -1.00", "O19 1.702 -0.722 -3.904 -1.67 -0.94"]}, "references": {"C_Al(+1)": "One C lies 0.86 Å from a 6-fold site of Al, with 3 O at 1.30 Å.", "Y_Al(0)": "One Y lies 0.32 Å from a 6-fold site of Al, with 6 O at 2.06 to 2.29 Å."}, "primitive_cell_Å": ["-4.7596 0.0000 0.0000", "2.3798 -4.1219 0.0000", "-2.3798 1.3740 4.3321"], "supercell_matrix": [[-2, -3, -1], [0, 2, -1], [3, 0, -1]], "nearest_image_Å": 12.7}, "run_times": ["r²SCAN relaxation in VASP, with core levels and a triplet's single point, 3 runs (190 atoms): 528 to 694 s each on 16 vCPUs (AMD EPYC).", "r²SCAN relaxation of the perfect cell in VASP, with core levels and Bader charges (190 atoms): 284 s on 16 vCPUs (AMD EPYC).", "r²SCAN single point in VASP, and its Bader charges in critic2, 4 runs (190 atoms): 213 to 230 s each on 16 vCPUs (AMD EPYC, Intel Xeon).", "r²SCAN single points without a core hole and with each, in VASP, from a semilocal warm-up, 4 runs (190 atoms): 305 to 1,153 s each on 16 vCPUs (AMD EPYC).", "HSE06 single point without a core hole, in VASP, from a semilocal warm-up, 4 runs (190 atoms): 874 to 1,616 s each on 16 vCPUs (AMD EPYC, Intel Xeon).", "HSE06 single point with a core hole, in VASP, from a semilocal warm-up, 6 runs (190 atoms): 1,090 to 1,627 s each on 16 vCPUs (AMD EPYC, Intel Xeon).", "PBEsol single points without a core hole and with each, in VASP, from a semilocal warm-up, 4 runs (190 atoms): 150 to 417 s each on 16 vCPUs (AMD EPYC, Intel Xeon).", "PBEsol single point without a core hole, in VASP, from a semilocal warm-up (190 atoms): 63 s on 16 vCPUs (Intel Xeon)."]}